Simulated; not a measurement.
{"title": "H₂O replacing Br on (*Ge)₃GeBr, with a second H₂O as the proton's relay, on Ge(111), with one Br on each top Ge atom", "sort": "exchange of an end group", "process": "chemical etching, by neutral molecules or atoms in a vacuum, with no ions, light or solvent", "equation": "(*Ge)₃GeBr + H₂O(g) + H₂O(g) → (*Ge)₃Ge(OH) + HBr(g) + H₂O(g)", "notation": "A star marks an atom that is bound to the rest of the solid, a dot a dangling bond, and (g) one molecule or atom in the gas.", "surface": "Ge(111), with one Br on each top Ge atom. It was made from the H-ended face, with Br in place of each H.", "molecules": ["H₂O, water"], "series": [{"series": "A molecule breaks one of a surface atom's bonds (the etchant: H₂O; the surface: Ge(111), with one Br on each top Ge atom; the site: 1; the bond: to Br; the atom's end groups: Br; the atom's bonds to the solid: 3)", "what_changes": "the proton's relay", "here": "H₂O"}, {"series": "A molecule breaks one of a surface atom's bonds (the etchant: H₂O; the proton's relay: H₂O; the atom's end groups: Br; the atom's bonds to the solid: 3; the kind of bond: an end group's)", "what_changes": "the surface and its site", "here": "Ge(111), with one Br on each top Ge atom; site 1; (*Ge)₃GeBr; bond to Br"}, {"series": "A molecule breaks one of a surface atom's bonds (the etchant: H₂O; the proton's relay: H₂O; the surface: Ge(111), with one X on each top Ge atom; the site: 1; the bond: to X; the atom's end groups: X; the atom's bonds to the solid: 3)", "what_changes": "the halogen X", "here": "Br"}], "method": {"slab": "The slab was cut from the bulk crystal, with 3 bilayers and an H-capped back. The lowest bilayer and its H are held. For this record DFT relaxed all but the 27 held atoms of the slab's 72 (Ge₅₄H₉Br₉), in a periodic cell of 12.00 by 12.00 Å at 120° (1.25 nm²) that is 27.5 Å high.", "dft": "Plane-wave PAW DFT, with a cutoff of 540 eV (around which the plane waves fade out), a 2×2 mesh of k-points shifted from Γ by 0.5 and 0.5 of a step, Gaussian smearing of 0.01 eV and a dipole correction. Each gas is one molecule in a box, at the same cutoff. Structures were converged on r²SCAN+rVV10's own forces, to 0.03 eV/Å unless a doubt says otherwise, by our optimiser, in which a learned potential only chooses the next point. Each energy is then a single point with a search for lower electronic states, magnetic ones included. The values in HSE06-D3(BJ), rev-vdW-DF2, RPBE and ωB97M-V are such single points on r²SCAN+rVV10's structures, and not those methods' own minima or saddles. RPBE has no dispersion term, so can put a state that dispersion binds, as it does a large adsorbed molecule, far too high.", "search": "Paths were searched with the potential PET-MAD (PET-MAD-S 1.6, learned from r²SCAN without spin), with D3(BJ) added. From 1 choice of reacting atoms it relaxed 179 poses with the bonds half made, tried to climb from 26 of them to saddles, and drove the bonds from 16 other starts, and found 42 paths, repeats included. 7 of the lowest paths were then tried in DFT. The record gives one that runs downhill from the gas if there is one, and otherwise the lowest, preferring those without side reactions. Each saddle has a negative curvature in DFT, and was followed down on both sides. A lower path, or another reaction altogether, may exist. Any barrier between the gas and the path's start wasn't searched for in DFT. Beside those counts, a second search from 40 new starts, with another learned potential, offered DFT two further paths. The path that is given came from it. The lowest product was also sought by a second search, from new starts.", "clusters": "A value “on a cluster” is the slab's in ωB97M-V, plus the named method's less ωB97M-V's on H13BrGe4O2, which is cut from each structure around the reacting atoms, with H on its 9 cut bonds. A gas is its own cluster. Those runs are the DFT code's, all-electron and scalar-relativistic, with the functionals in x2c-TZVPPall with added diffuse functions, and with no counterpoise correction. CCSD(T) is on restricted Hartree–Fock orbitals, with a frozen core and frozen natural orbitals, in x2c-TZVPPall, and MP2 adds the step to x2c-QZVPPall with diffuse functions, without extrapolating. Whatever the cluster leaves out, such as most of a molecule's binding by dispersion, stays the hybrid's. As a test of the cut, the change from r²SCAN+rVV10 to ωB97M-V in the barrier differs by 0.01 eV between cluster and slab, or 1% of that value.", "zero_point_terms": "They are harmonic, from the vibrations of 11 atoms at and around the reacting bonds, with all the others held.", "warnings": "The optimiser's points go through the program's interface for dynamics, which can warn of a trajectory's energy whenever the search jumps to an unrelated structure. A real change of electronic state at a given structure shows against its single point, and is then listed as a doubt."}, "known_errors": ["Where 17 saddles from the same search were set against experiments, mostly for small molecules on silicon and metals, r²SCAN+rVV10's energy from the gas was off by 0.38 eV on average (70% of their mean size), and too low in 16. Against seven measured activation energies of eliminations from silanes, halodisilanes and germanes in the gas, r²SCAN+rVV10 with zero-point terms was off by 0.18 eV on average (8%), and missed our mark on the changes between like reactions (0.28 eV off, or about 100% of their mean size). On those molecules ωB97M-V (7%) and CCSD(T) (5%) met our marks. The highest step of one atom's removal didn't predict the measured activation energies of eight whole etches of Si and SiO₂, and missed our mark. Three of those, all by halogens or their atoms, had a stage for which no path to a stable product was found, and the other five were off by 0.8 eV on average (about 80%).", "In a random 44 steps with a whole barrier, a harder search from another seed moved that by a mean 0.04 eV (3%), and lowered no highest saddle by over 0.05 eV, but in two it found only a barrier 0.3 or 0.5 eV (5 or 48%) higher. Of eight with a partial or stray path, it lowered one by 1.05 eV (75% of those barriers' mean). Of 11 with no barrier, it gave a saddle in one. ", "Energies are electronic ones, extrapolated to no smearing, with no zero-point, thermal or entropy terms and no spin–orbit coupling. They hold for this slab and coverage, and the slab's size wasn't varied for this case."], "doubts": ["Some of these results are doubtful; see the notes after them."], "reacting_bonds": {"mechanism_searched": "The reacting Ge atom gains OH, and the Br atom from which it parts gains H. The proton goes by way of a second H₂O, which takes it and gives up one of its own.", "site_and_mechanism": "by a relay", "bonds_to_form": ["Ge46–O73", "O76–H74", "Br64–H77"], "bonds_to_break": ["O73–H74", "O76–H77", "Ge46–Br64"]}, "outcome": "One saddle was found on the path.", "values": [{"quantity": "barrier", "definition": "The energy of the saddle less that of the adsorbed complex. The path itself starts 0.66 eV above the latter, and no barrier between those two was calculated.", "eV": {"r²SCAN+rVV10": 1.23, "CCSD(T) on a cluster": 1.53, "HSE06-D3(BJ)": 1.39, "rev-vdW-DF2": 1.23, "RPBE": 2.03, "ωB97M-V": 1.43}, "agreement": "The slab's 4 methods with dispersion span 0.20 eV, or 16% of r²SCAN+rVV10's value.", "zero_point_term_to_add_eV": {"r²SCAN+rVV10": 0.01}}, {"quantity": "saddle's energy from the gas", "definition": "The energy of the saddle less that of the reactants apart. It's negative where the saddle lies below the gas's level.", "eV": {"r²SCAN+rVV10": 0.69, "CCSD(T) on a cluster": 1.05, "HSE06-D3(BJ)": 0.91, "rev-vdW-DF2": 0.76, "RPBE": 1.93, "ωB97M-V": 0.94}, "agreement": "The slab's 4 methods with dispersion agree on the sign, and span 0.25 eV, or 36% of r²SCAN+rVV10's value. RPBE, without dispersion, has the same sign as r²SCAN+rVV10.", "zero_point_term_to_add_eV": {"r²SCAN+rVV10": 0.13}}, {"quantity": "reverse barrier", "definition": "The energy of the saddle less that of the path's end.", "eV": {"r²SCAN+rVV10": 0.86, "CCSD(T) on a cluster": 0.94, "HSE06-D3(BJ)": 0.85, "rev-vdW-DF2": 0.84, "RPBE": 1.59, "ωB97M-V": 0.87}, "agreement": "The slab's 4 methods with dispersion span 0.03 eV, or 3% of r²SCAN+rVV10's value.", "zero_point_term_to_add_eV": {"r²SCAN+rVV10": 0.08}}, {"quantity": "adsorption energy", "definition": "The energy of the adsorbed complex less that of the reactants apart. It's negative where the gas binds, before it reacts. Only places near the reacting sites were searched.", "eV": {"r²SCAN+rVV10": -0.54, "CCSD(T) on a cluster": -0.48, "HSE06-D3(BJ)": -0.48, "rev-vdW-DF2": -0.47, "RPBE": -0.1, "ωB97M-V": -0.49}, "agreement": "The slab's 4 methods with dispersion agree on the sign, and span 0.07 eV, or 13% of r²SCAN+rVV10's value. RPBE, without dispersion, has the same sign as r²SCAN+rVV10.", "zero_point_term_to_add_eV": {"r²SCAN+rVV10": 0.13}}, {"quantity": "reaction energy", "definition": "The energy of the products apart less that of the reactants apart. It's negative where the step releases energy. The surface after was relaxed from this path's end, and may not be in its lowest form.", "eV": {"r²SCAN+rVV10": 0.67, "CCSD(T) on a cluster": 0.73, "HSE06-D3(BJ)": 0.86, "rev-vdW-DF2": 0.66, "RPBE": 0.47, "ωB97M-V": 0.74}, "agreement": "The slab's 4 methods with dispersion agree on the sign, and span 0.20 eV, or 30% of r²SCAN+rVV10's value. RPBE, without dispersion, has the same sign as r²SCAN+rVV10.", "zero_point_term_to_add_eV": {"r²SCAN+rVV10": -0.08}}, {"quantity": "reaction energy before anything leaves", "definition": "The energy of the path's end less that of the reactants apart.", "eV": {"r²SCAN+rVV10": -0.17, "CCSD(T) on a cluster": 0.11, "HSE06-D3(BJ)": 0.06, "rev-vdW-DF2": -0.07, "RPBE": 0.35, "ωB97M-V": 0.07}, "agreement": "The slab's 4 methods with dispersion disagree on the sign, and span 0.24 eV, or 141% of r²SCAN+rVV10's value. RPBE, without dispersion, has the opposite sign to r²SCAN+rVV10. CCSD(T) on a cluster has the opposite sign to r²SCAN+rVV10.", "zero_point_term_to_add_eV": {"r²SCAN+rVV10": 0.06}}, {"quantity": "desorption energy of what leaves", "definition": "The energy of the products apart less that of the path's end. It includes the surface's relaxation afterwards, and no barrier to it was searched for.", "eV": {"r²SCAN+rVV10": 0.84, "CCSD(T) on a cluster": 0.62, "HSE06-D3(BJ)": 0.8, "rev-vdW-DF2": 0.73, "RPBE": 0.13, "ωB97M-V": 0.66}, "agreement": "The slab's 4 methods with dispersion agree on the sign, and span 0.18 eV, or 21% of r²SCAN+rVV10's value. RPBE, without dispersion, has the same sign as r²SCAN+rVV10.", "zero_point_term_to_add_eV": {"r²SCAN+rVV10": -0.14}}], "rate_constants": {"about": "log₁₀ of rates in s⁻¹ over one saddle at one site, by harmonic transition-state theory. Each takes its method's energies, and r²SCAN+rVV10's quantum vibrations of the atoms that the zero-point terms cover, with those under 50 cm⁻¹ raised to that. The spread is that of the methods with dispersion. It isn't the whole error, since tunnelling, other paths, anharmonic motion and the other atoms' entropy are left out. None is given where a barrier is too low for the theory, or from a molecule that the method binds by under 3kT. They haven't been checked against measurements, and aren't rates of growth or etching.", "tables": [{"of": "From the adsorbed complex over the saddle. The molecule can desorb instead, so this doesn't rank gases by how readily they react.", "rates": [{"celsius": 25, "log10_per_second": {"r²SCAN+rVV10": -11.1, "CCSD(T) on a cluster": -16.2, "HSE06-D3(BJ)": -13.9, "rev-vdW-DF2": -11.2, "RPBE": null, "ωB97M-V": -14.5}, "spread_in_decades": 5.1}, {"celsius": 250, "log10_per_second": {"r²SCAN+rVV10": -2.9, "CCSD(T) on a cluster": -5.8, "HSE06-D3(BJ)": -4.5, "rev-vdW-DF2": -2.9, "RPBE": null, "ωB97M-V": -4.8}, "spread_in_decades": 2.9}, {"celsius": 600, "log10_per_second": {"r²SCAN+rVV10": 1.4, "CCSD(T) on a cluster": -0.4, "HSE06-D3(BJ)": 0.4, "rev-vdW-DF2": 1.3, "RPBE": null, "ωB97M-V": 0.2}, "spread_in_decades": 1.8}]}, {"of": "Backwards from the path's end over the saddle. The molecule can desorb instead, so this doesn't rank gases by how readily they react.", "rates": [{"celsius": 25, "log10_per_second": {"r²SCAN+rVV10": -4.7, "CCSD(T) on a cluster": -6.0, "HSE06-D3(BJ)": -4.5, "rev-vdW-DF2": -4.2, "RPBE": null, "ωB97M-V": -4.8}, "spread_in_decades": 1.8}, {"celsius": 250, "log10_per_second": {"r²SCAN+rVV10": 1.9, "CCSD(T) on a cluster": 1.1, "HSE06-D3(BJ)": 2.0, "rev-vdW-DF2": 2.1, "RPBE": null, "ωB97M-V": 1.8}, "spread_in_decades": 1.0}, {"celsius": 600, "log10_per_second": {"r²SCAN+rVV10": 5.3, "CCSD(T) on a cluster": 4.8, "HSE06-D3(BJ)": 5.3, "rev-vdW-DF2": 5.4, "RPBE": null, "ωB97M-V": 5.2}, "spread_in_decades": 0.6}]}]}, "notes": ["A separate search over sites and conformers found no product of this equation alone that lies more than 0.05 eV below this path's."], "states": {"about": "All of these are r²SCAN+rVV10's, unless a key names another method. An atom's number is its place in the cell, and a bonded neighbour is any atom within about 1.3 times the sum of the covalent radii, which at a saddle can be a mere contact. Energies count from the surface before the step, with any arriving gas far away. An imaginary wavenumber is from DFT's curvature along a direction that the optimiser's model gave, so its size is a lower limit. Stiff vibrations are the harmonic ones above 1300 cm⁻¹, of the atoms around the reacting bonds alone. Bader's charges are left out where their basins were doubtful, and on a slab with covalent bonds between like atoms, where their signs can mislead. Löwdin's are on another scale, and are too positive by the electrons that their orbitals miss, as their mean shows. A slab's gap and edges are those of the whole thin slab at its k-points, surface states and underside included, so they aren't the material's own. Those points omit Γ, so they can overstate even the slab's gap, and serve only to compare states. Where a molecule has no bound empty level, its LUMO is a state of its box. The dipole is the whole cell's, and is positive where its positive end is on top.", "in_order": [{"state": "the surface before the step", "is": "a minimum", "lengths_Å": {"Ge46–Br64": 2.31}, "bonded_neighbours_Å": {"Ge46": "Br64 2.31, Ge39 2.44, Ge40 2.44, Ge37 2.44", "Br64": "Ge46 2.31"}, "loewdin_charges_e": {"Ge46": 0.26, "Br64": -0.14, "mean of all atoms": 0.03}, "gap_eV": {"r²SCAN+rVV10": 1.31, "HSE06-D3(BJ)": 1.69}, "band_edges_from_the_vacuum_eV": {"r²SCAN+rVV10": {"highest_filled": -5.82, "lowest_empty": -4.51}, "HSE06-D3(BJ)": {"highest_filled": -6.05, "lowest_empty": -4.36}}, "dipole_e_Å": -0.87}, {"state": "the first arriving gas", "is": "a molecule of H₂O", "lengths_Å": {"O73–H74": 0.96}, "stiff_vibrations_per_cm": [1642, 3811, 3913], "bonded_neighbours_Å": {"O73": "H74 0.96, H75 0.96", "H74": "O73 0.96"}, "loewdin_charges_e": {"O73": -0.73, "H74": 0.43, "mean of all atoms": 0.04}, "homo_lumo_gap_eV": {"r²SCAN+rVV10": 7.22, "HSE06-D3(BJ)": 7.97}}, {"state": "the second arriving gas", "is": "a molecule of H₂O", "lengths_Å": {"O76–H77": 0.96}, "stiff_vibrations_per_cm": [1642, 3811, 3913], "bonded_neighbours_Å": {"O76": "H77 0.96, H78 0.96", "H77": "O76 0.96"}, "loewdin_charges_e": {"O76": -0.73, "H77": 0.43, "mean of all atoms": 0.04}, "homo_lumo_gap_eV": {"r²SCAN+rVV10": 7.22, "HSE06-D3(BJ)": 7.97}}, {"state": "the adsorbed complex", "is": "a minimum off the path, the lowest that was found with the gas whole, which may lie at another site", "energy_eV": -0.54, "lengths_Å": {"O76–H74": 1.89, "O73–H74": 0.97, "O76–H77": 0.97, "H77–Br65": 2.74, "H77–Br70": 2.84}, "stiff_vibrations_per_cm": [1629, 1664, 3612, 3744, 3867, 3870], "bonded_neighbours_Å": {"Br65": "Ge47 2.32", "Br70": "Ge52 2.31", "O73": "H75 0.96, H74 0.97", "H74": "O73 0.97", "O76": "H78 0.96, H77 0.97", "H77": "O76 0.97"}, "loewdin_charges_e": {"Br65": -0.15, "Br70": -0.12, "O73": -0.76, "H74": 0.4, "O76": -0.7, "H77": 0.4, "mean of all atoms": 0.03}, "gap_eV": {"r²SCAN+rVV10": 1.31, "HSE06-D3(BJ)": 1.69}, "dipole_e_Å": -0.83}, {"state": "the path's start", "is": "a minimum", "energy_eV": 0.12, "lengths_Å": {"Ge46–O73": 2.41, "O76–H74": 1.76, "Br64–H77": 2.64, "O73–H74": 0.99, "O76–H77": 0.96, "Ge46–Br64": 2.34}}, {"state": "the saddle", "is": "a saddle", "energy_eV": 0.69, "lengths_Å": {"Ge46–O73": 1.85, "O76–H74": 1.06, "Br64–H77": 1.95, "O73–H74": 1.46, "O76–H77": 1.05, "Ge46–Br64": 3.12}, "angles_deg": {"H74–O73–Ge46": 125, "Br64–Ge46–O73": 70, "O73–H74–O76": 164, "H77–O76–H74": 95, "O76–H77–Br64": 152, "Ge46–Br64–H77": 87}, "imaginary_wavenumber_per_cm": 58, "stiff_vibrations_per_cm": [1341, 1571, 1686, 2095, 2561, 3414, 3627], "bonded_neighbours_Å": {"Ge46": "O73 1.85, Ge39 2.44, Ge37 2.44, Ge40 2.46", "Br64": "none", "O73": "H75 0.97, Ge46 1.85", "H74": "O76 1.06", "O76": "H78 0.98, H77 1.05, H74 1.06", "H77": "O76 1.05"}, "loewdin_charges_e": {"Ge46": 0.49, "Br64": -0.46, "O73": -0.67, "H74": 0.39, "O76": -0.53, "H77": 0.35, "mean of all atoms": 0.03}, "gap_eV": {"r²SCAN+rVV10": 1.29, "HSE06-D3(BJ)": 1.67}, "dipole_e_Å": -0.77}, {"state": "the path's end", "is": "a minimum", "energy_eV": -0.17, "lengths_Å": {"Ge46–O73": 1.79, "O76–H74": 0.98, "Br64–H77": 1.55, "O73–H74": 1.85, "O76–H77": 1.42, "Ge46–Br64": 5.09}, "stiff_vibrations_per_cm": [1330, 1635, 3507, 3614, 3802], "bonded_neighbours_Å": {"Ge46": "O73 1.79, Ge39 2.44, Ge40 2.45, Ge37 2.45", "Br64": "H77 1.55", "O73": "H75 0.97, Ge46 1.79", "H74": "O76 0.98", "O76": "H78 0.96, H74 0.98", "H77": "Br64 1.55"}, "loewdin_charges_e": {"Ge46": 0.54, "Br64": -0.34, "O73": -0.7, "H74": 0.41, "O76": -0.61, "H77": 0.23, "mean of all atoms": 0.03}, "gap_eV": {"r²SCAN+rVV10": 1.33, "HSE06-D3(BJ)": 1.71}, "dipole_e_Å": -1.18}, {"state": "the surface after the step", "is": "a minimum", "lengths_Å": {"Ge46–O73": 1.78}, "stiff_vibrations_per_cm": [3755], "bonded_neighbours_Å": {"Ge46": "O73 1.78, Ge39 2.44, Ge40 2.44, Ge37 2.45", "O73": "H75 0.97, Ge46 1.78"}, "loewdin_charges_e": {"Ge46": 0.55, "O73": -0.69, "mean of all atoms": 0.03}, "gap_eV": {"r²SCAN+rVV10": 1.33, "HSE06-D3(BJ)": 1.71}, "band_edges_from_the_vacuum_eV": {"r²SCAN+rVV10": {"highest_filled": -5.81, "lowest_empty": -4.48}, "HSE06-D3(BJ)": {"highest_filled": -6.05, "lowest_empty": -4.34}}, "dipole_e_Å": -0.86}, {"state": "the first leaving gas", "is": "a molecule of HBr", "lengths_Å": {"Br64–H77": 1.42}, "stiff_vibrations_per_cm": [2637], "bonded_neighbours_Å": {"Br64": "H77 1.42", "H77": "Br64 1.42"}, "loewdin_charges_e": {"Br64": -0.14, "H77": 0.22, "mean of all atoms": 0.04}, "homo_lumo_gap_eV": {"r²SCAN+rVV10": 6.8, "HSE06-D3(BJ)": 7.31}}, {"state": "the second leaving gas", "is": "a molecule of H₂O", "lengths_Å": {"O76–H74": 0.96}, "stiff_vibrations_per_cm": [1643, 3810, 3913], "bonded_neighbours_Å": {"H74": "O76 0.96", "O76": "H74 0.96, H78 0.96"}, "loewdin_charges_e": {"H74": 0.43, "O76": -0.73, "mean of all atoms": 0.04}, "homo_lumo_gap_eV": {"r²SCAN+rVV10": 7.22, "HSE06-D3(BJ)": 7.97}}]}, "structures": {"about": "Positions in Å of the reacting groups and the atoms that hold them, with the vacuum along +z. The minima and saddles are r²SCAN+rVV10's. The slab is periodic in its plane, so two bonded atoms may be printed a cell apart.", "the path's start": "Ge37 1.99 8.07 14.11; Ge39 4.00 4.60 14.12; Ge40 5.92 8.05 14.06; Ge46 3.95 6.89 15.00; Br64 4.74 7.46 17.13; O73 2.41 5.80 16.49; H74 2.86 5.45 17.30; H75 1.71 6.36 16.87; O76 3.49 5.05 18.89; H77 4.31 5.55 18.90; H78 3.77 4.13 18.78", "the saddle": "Ge37 1.98 8.09 13.99; Ge39 3.99 4.61 14.03; Ge40 5.93 8.05 14.37; Ge46 3.86 6.87 14.95; Br64 5.28 7.92 17.51; O73 2.93 6.30 16.44; H74 3.53 5.64 17.60; H75 2.46 7.04 16.86; O76 4.13 5.42 18.44; H77 4.75 6.25 18.36; H78 4.66 4.64 18.17", "the path's end": "Ge37 2.00 8.09 14.05; Ge39 4.00 4.64 14.08; Ge40 6.00 8.09 14.05; Ge46 4.00 6.94 14.88; Br64 4.02 8.41 19.75; O73 4.00 6.81 16.67; H74 4.02 5.66 18.12; H75 4.02 7.66 17.14; O76 4.12 5.52 19.08; H77 4.08 6.88 19.51; H78 5.03 5.21 19.19"}, "notes_on_the_results": {"doubts": ["The path's start lies 0.66 eV above the adsorbed complex. No path up to it was converged, so a higher saddle may lie there."]}, "run_times": ["r²SCAN+rVV10 relaxation, with the learned potential PET-MAD choosing the steps, 10 runs (72 to 78 atoms): 55 to 323 s each on 16 vCPUs (AMD EPYC, Intel Xeon).", "r²SCAN+rVV10 single point, with a search for lower electronic states, 13 runs (72 to 78 atoms): 94 to 486 s each on 16 vCPUs (AMD EPYC, AMD EPYC 9755, Intel Xeon).", "search for the step's paths with the learned potential PET-MAD and D3(BJ) (78 atoms): 1,033 s on 16 vCPUs (AMD EPYC).", "starts for a second search with the learned potential PET-MAD and D3(BJ) (78 atoms): 339 s on 8 vCPUs (AMD EPYC).", "searches for saddles and their ends with a learned potential, and not DFT (78 atoms): 212 s on one shared H100.", "single points on a second search's paths with the learned potential PET-MAD and D3(BJ) (78 atoms): 42 s on 4 vCPUs (Intel Xeon).", "r²SCAN+rVV10 relaxation of a molecule in the DFT code, with the learned potential PET-MAD choosing the steps, 3 runs (2 to 3 atoms): 9 to 25 s each on 8 vCPUs (AMD EPYC).", "r²SCAN+rVV10 single point of a molecule in the DFT code, with a search for lower electronic states, 3 runs (2 to 3 atoms): 13 to 33 s each on 8 vCPUs (AMD EPYC, AMD EPYC 9755).", "r²SCAN+rVV10 search for saddles and their ends in the DFT code, with the learned potential PET-MAD choosing the steps (78 atoms): 1,442 s on 16 vCPUs (AMD EPYC).", "search for the lowest product with the learned potential PET-MAD and D3(BJ), 2 runs (75 to 78 atoms): 84 to 105 s each on 16 vCPUs (AMD EPYC, Intel Xeon).", "first guesses at the step's saddles with the learned potential PET-MAD and D3(BJ) (75 atoms): 239 s on 16 vCPUs (AMD EPYC).", "relaxations with a learned potential, and not DFT (73 atoms): 13 s on one shared H100.", "checks of the proposed structures with the learned potential PET-MAD and D3(BJ) (75 atoms): 22 s on 8 vCPUs (AMD EPYC).", "rev-vdW-DF2 single point of a molecule in the DFT code, with a search for lower electronic states, 3 runs (2 to 3 atoms): 9 to 14 s each on 8 vCPUs (AMD EPYC).", "RPBE single point of a molecule in the DFT code, with a search for lower electronic states, 3 runs (2 to 3 atoms): 5 to 9 s each on 8 vCPUs (AMD EPYC, AMD EPYC 9755).", "HSE06-D3(BJ) single point of a molecule in the DFT code, with a search for lower electronic states, 3 runs (2 to 3 atoms): 11 s each on 8 vCPUs (AMD EPYC).", "ωB97M-V single point of a molecule in the DFT code, with a search for lower electronic states, 3 runs (2 to 3 atoms): 29 to 32 s each on 8 vCPUs (AMD EPYC).", "rev-vdW-DF2 single point, with a search for lower electronic states (72 atoms): 215 s on 16 vCPUs (Intel Xeon).", "RPBE single point, with a search for lower electronic states (72 atoms): 76 s on 16 vCPUs (AMD EPYC).", "HSE06-D3(BJ) single point, with a search for lower electronic states (72 atoms): 660 s on 16 vCPUs (AMD EPYC).", "ωB97M-V single point, with a search for lower electronic states (72 atoms): 2,344 s on 16 vCPUs (AMD EPYC).", "rev-vdW-DF2 single points on 4 structures in the DFT code, with a search for lower electronic states (78 atoms): 445 s on 16 vCPUs (AMD EPYC).", "RPBE single points on 4 structures in the DFT code, with a search for lower electronic states (78 atoms): 1,154 s on 16 vCPUs (Intel Xeon).", "HSE06-D3(BJ) single points on 4 structures in the DFT code, with a search for lower electronic states (78 atoms): 5,685 s on 16 vCPUs (Intel Xeon).", "ωB97M-V single points on 4 structures in the DFT code, with a search for lower electronic states (78 atoms): 13,540 s on 16 vCPUs (AMD EPYC).", "r²SCAN+rVV10 force constants by finite differences in the DFT code, 5 runs (72 to 78 atoms): 412 to 1,829 s each on 16 vCPUs (Intel Xeon).", "r²SCAN+rVV10 force constants by finite differences in the DFT code, 3 runs (2 to 3 atoms): 27 to 35 s each on 8 vCPUs (AMD EPYC).", "single points of a molecule or a capped cluster in HSE06-D3(BJ), ωB97M-V, r²SCAN+rVV10, in a triple-zeta basis, in the DFT code, 8 runs (2 to 20 atoms): 2 to 87 s each on 8 vCPUs (AMD EPYC, Intel Xeon).", "CCSD(T) of a molecule or a capped cluster in a triple-zeta basis, with MP2 in a quadruple-zeta one, in the DFT code, 2 runs (14 to 15 atoms): 58 to 86 s each on 16 vCPUs (AMD EPYC, Intel Xeon 6975P-C).", "CCSD(T) of a molecule or a capped cluster in a triple-zeta basis, with MP2 in a quadruple-zeta one, in the DFT code, 3 runs (2 to 3 atoms): 3 to 5 s each on 8 vCPUs (AMD EPYC).", "CCSD(T) of a molecule or a capped cluster in a triple-zeta basis, with MP2 in a quadruple-zeta one, in the DFT code, 3 runs (20 atoms): 96 to 127 s each on 32 vCPUs (AMD EPYC, Intel Xeon)."]}